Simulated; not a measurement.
{"formula": "RbPuVS4", "space_group": "P2_1/m", "property": "magnetic ground state among collinear orders", "method": {"name": "r²SCAN+rVV10", "program": "dft", "known_error": "On compounds of Ce, Yb and the actinides in our tests, it told rightly whether a magnet has a net moment or is an antiferromagnet in 29 of 41, and gave moments to 30 of 43 that have no magnetic order."}, "notes": ["The moments are spins alone, and a site's is that within a sphere whose radius is about 0.4 of its atom's shortest bond.", "A label such as S1 counts that element's sites, in the structure's order.", "The values with spin–orbit coupling rest on a further run, with no atom moved and the spins started along c. All the others leave it out. A small change in an actinide's spin doesn't show that the coupling matters little.", "A partly filled 5f shell has several states in r²SCAN, and a calculation can end in one that is up to 0.1 eV per atom above the lowest, with another gap and another ranking of the magnetic orders.", "The moments on plutonium are the spins alone, without the orbital moment, which opposes the spin and is usually as large or larger. The real moments on plutonium, and their order, may be quite different, or they may vanish. With five 5f electrons plutonium's real moment is about 1 μB at most, and with six it is zero, so a larger spin here doesn't mean a larger real moment.", "r²SCAN puts the filled 5f levels of plutonium too high and the empty ones too low, so the real gap may be much wider than r²SCAN's."], "caution": "Some of these results are doubtful; see the notes after them.", "values": {"magnetic_order": "ferromagnetic", "kind_of_order_is_decided_in_this_method": false, "net_moment_μB_per_formula_unit": 6.0, "magnetisation_T": 0.39, "site_moments_μB": {"Pu": 4.8, "V": 0.82, "S1": -0.06, "S2": -0.06, "S3": -0.05}, "with_spin_orbit": {"sizes_of_spin_moments_μB": {"Pu": 4.58, "V": 0.86}, "net_spin_moment_μB_per_formula_unit": 5.85}, "without_it_on_the_same_k_points": {"sizes_of_spin_moments_μB": {"Pu": 4.8, "V": 0.82}, "net_spin_moment_μB_per_formula_unit": 6.0}, "list_of_orders": [{"order": "spins opposed in none of the Pu–V pairs at 3.40 Å, none at 3.83 Å, all of the V–V pairs at 6.52 Å, none of the Pu–Pu pairs at 6.54 Å and all of the Pu–V pairs at 7.47 Å", "energy_meV_per_magnetic_atom": -14.0}, {"order": "parallel spins", "energy_meV_per_magnetic_atom": 0}, {"order": "spins opposed in half of the Pu–V pairs at 3.40 Å, none at 3.83 Å, none of the V–V pairs at 6.52 Å, none of the Pu–Pu pairs at 6.54 Å and none of the Pu–V pairs at 7.47 Å", "energy_meV_per_magnetic_atom": 8.1}, {"order": "spins opposed in all of the Pu–V pairs at 3.40 Å, half at 3.83 Å, half of the V–V pairs at 6.52 Å, all of the Pu–Pu pairs at 6.54 Å and none of the Pu–V pairs at 7.47 Å", "energy_meV_per_magnetic_atom": 57}, {"order": "Pu opposed to V (spins opposed in all of the Pu–V pairs at 3.40 Å, all at 3.83 Å, none of the V–V pairs at 6.52 Å, none of the Pu–Pu pairs at 6.54 Å and all of the Pu–V pairs at 7.47 Å) (0.7 μB on V)", "energy_meV_per_magnetic_atom": 99}]}, "structure": {"cell": {"a": 6.498, "b": 6.543, "c": 8.932, "beta": 108.62}, "sites": [["Rb", "2e", 0.2369, 0.25, 0.4389], ["Pu", "2e", 0.2718, 0.25, 0.9462], ["V", "2e", 0.7203, 0.25, 0.8281], ["S", "2e", 0.9226, 0.25, 0.0723], ["S", "2e", 0.9139, 0.25, 0.6679], ["S", "4f", 0.4917, 0.5077, 0.7916]], "relaxed_in": "r²SCAN+rVV10", "starting_structure": "a calculated one from the Alexandria database"}, "ground_state": {"method": "r²SCAN+rVV10", "program": "dft", "energy_above_hull_meV_per_atom": 58}, "notes_on_the_results": {"notes": ["By their coarse meshes of k-points, the list's energies can be several meV off.", "The magnetic order is undecided, since the states that were compared may fill their orbitals differently. The values are for the one that ends lowest.", "This is the lowest state found from 26 collinear starts. The list's distances and energies, per Pu or V atom, are from rougher runs with fewer k-points, on the structure relaxed from parallel spins. With the two compared states relaxed and with the full k-points, the best other state lies 1.3 meV per Pu or V atom higher. The list leaves out further states, from +18.9 up.", "The rougher runs and the final ones disagree by far more than their k-points explain, so they probably reached different fillings of the orbitals. So the differences from parallel spins in the list aren't couplings of the spins, and the order is in doubt."]}}